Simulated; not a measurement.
{"formula": "C13H19NO6", "space_group": "P2_1", "property": "Bader charges", "method": {"name": "r²SCAN+rVV10, with Bader's analysis of the density", "program": "our DFT code", "known_error": "In our tests on over 100 crystals, our DFT code's and VASP's mean charges of an element differed by 0.01 e in the median, and by about 0.3 e at most, in perchlorates, where our DFT code's match a calculation with all the electrons."}, "notes": ["Sites are numbered by element in the order of the structure's list, and are given only where an element's atoms differ by 0.05 e or more.", "A Bader charge is not an oxidation state: in a salt it's usually smaller, and in an alloy it also counts how the atoms share the space.", "Our own script averages the atoms' charges, and gives any maximum of the density on a bond between two like atoms of a non-metal or metalloid to those atoms.", "The remaining notes are on the crystal's structure and ground state.", "In a crystal of molecules, the gap in r²SCAN+rVV10 was typically 35 to 45% narrower than by G₀W₀ in our tests."], "structure": {"cell": {"a": 8.531, "b": 7.442, "c": 11.559, "beta": 110.43}, "sites": [["C", "2a", 0.0016, 0, 0.3123], ["C", "2a", 0.0289, 0.8046, 0.7953], ["C", "2a", 0.0939, 0.2033, 0.641], ["C", "2a", 0.1099, 0.2662, 0.1574], ["C", "2a", 0.1149, 0.6316, 0.7788], ["C", "2a", 0.1139, 0.319, 0.0485], ["C", "2a", 0.2538, 0.6582, 0.7229], ["C", "2a", 0.281, 0.4594, 0.6859], ["C", "2a", 0.3237, 0.4645, 0.5678], ["C", "2a", 0.3318, 0.7188, 0.123], ["C", "2a", 0.41, 0.7489, 0.809], ["C", "2a", 0.4069, 0.3562, 0.7939], ["C", "2a", 0.481, 0.0504, 0.5217], ["H", "2a", 0.0134, 0.4004, 0.9869], ["H", "2a", 0.0222, 0.3698, 0.2947], ["H", "2a", 0.0328, 0.6554, 0.3724], ["H", "2a", 0.0784, 0.0702, 0.3961], ["H", "2a", 0.0819, 0.9238, 0.2745], ["H", "2a", 0.1195, 0.8961, 0.8583], ["H", "2a", 0.171, 0.5635, 0.8677], ["H", "2a", 0.19, 0.8793, 0.6221], ["H", "2a", 0.2171, 0.2869, 0.018], ["H", "2a", 0.2138, 0.1874, 0.2182], ["H", "2a", 0.2273, 0.6898, 0.1531], ["H", "2a", 0.2915, 0.7992, 0.039], ["H", "2a", 0.3601, 0.1159, 0.4913], ["H", "2a", 0.3791, 0.8861, 0.8269], ["H", "2a", 0.3885, 0.5944, 0.1071], ["H", "2a", 0.4278, 0.6295, 0.4066], ["H", "2a", 0.4608, 0.6799, 0.8976], ["H", "2a", 0.5056, 0.7559, 0.7664], ["H", "2a", 0.4725, 0.9159, 0.5564], ["O", "2a", 0.1889, 0.7482, 0.6082], ["O", "2a", 0.2076, 0.1021, 0.6383], ["O", "2a", 0.2318, 0.4095, 0.4692], ["O", "2a", 0.3761, 0.3154, 0.885], ["O", "2a", 0.4497, 0.8192, 0.222], ["O", "2a", 0.4711, 0.5403, 0.5862], ["N", "2a", 0.1168, 0.3791, 0.6612]], "relaxed_in": "r²SCAN+rVV10", "starting_structure": "a measured one from the Crystallography Open Database"}, "values": {"mean_charges_e": {"C": 0.53, "H": 0.08, "O": -1.2, "N": -1.26}, "charges_of_unlike_sites_e": {"C1": 0.34, "C2": 0.02, "C3": 1.53, "C4": -0.08, "C5": 0.03, "C6": -0.1, "C7": 0.58, "C8": 0.36, "C9": 1.72, "C10": 0.42, "C11": -0.04, "C12": 1.7, "C13": 0.41, "H1": 0.03, "H2": 0.07, "H3": 0.11, "H4": 0.07, "H5": 0.03, "H6": 0.0, "H7": 0.03, "H8": 0.64, "H9": 0.07, "H10": 0.03, "H11": 0.06, "H12": 0.05, "H13": 0.09, "H14": 0.03, "H15": 0.07, "H16": 0.06, "H17": 0.04, "H18": 0.04, "H19": 0.06, "O1": -1.19, "O2": -1.24, "O3": -1.23, "O4": -1.23, "O5": -1.15, "O6": -1.15}, "mean_basin_volumes_Å3": {"C": 8.0, "H": 6.4, "O": 15.7, "N": 10.4}}, "ground_state": {"method": "r²SCAN+rVV10", "program": "our DFT code", "energy_above_hull_meV_per_atom": 204, "magnetic_order": "none"}, "notes_on_the_results": {"notes": ["The basins leave out 4% of the cell, where the density is under 0.001 electrons per bohr³."]}, "run_times": {"this_property": ["Our DFT code, r²SCAN+rVV10 single point with Bader charges (78 atoms, 72 k-points): 79 s on 16 vCPUs (Intel Xeon)."]}}